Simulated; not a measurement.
{"material": "Pd(111) on MgF₂(110) (rutile structure)", "family": "metal films on oxides and halides", "design": {"metal": "Pd(111)", "substrate": "MgF2(110)"}, "interface": "Pd(111) on MgF₂(110) (rutile structure)", "metal_structure": "fcc", "model": "A clean film on a clean face, at 0 K. It is strained to a common cell with at least six of its atoms to a layer, and never to a smaller one or a multiple of that, even where the two lattices match, so it usually meets the face at many different sites. The work of adhesion is the work to part them, or twice the metal's surface energy if that is less. The contact angle follows from it by the Young–Dupré equation.", "method": "r²SCAN+rVV10 with PAW at 450 eV, in the DFT code. The learned potential PET-MAD searched for the face's reconstruction and the film's placing, and DFT relaxed the lowest that it found, with the ceramic's lower half held and the film's outer layers rigid. There is no dipole correction. Each material's crystal and surface energy, and an insulator's band edges, were calculated once beforehand, and aren't among this design's timed runs.", "check_against_measurements": {"summary": "The work of adhesion was compared with published wetting, mostly read at second hand (Harding 1970, Ogino 1973, Li 1992, Gladkikh 2015, and others). Nearly all is of liquid drops, whose works were divided by 0.78, the median ratio of the liquids' measured tensions to the calculated surface energies. On 46 pairs, changes were 0.73 J/m² off, against 0.84 for predicting none, but changes of substrate alone were no better than predicting none, and Fe, Co and Ni on silica came out about 1 J/m² too low. So the least change is supported only for a change of metal. A single contact angle, fitted to all pairs, does better, at 0.60. Pairs that reacted in the laboratory were left out, though some are allowed here, such as Ti on MgO. The angle was not scored, and the height and the barrier are unchecked. Three pairs that were found later, on Y₂O₃ and BaTiO₃, were missed by 0.4 to 0.6 J/m², and leave those figures nearly as they are. Only 16 of the listed crystals were compared, so the rest are unchecked, as are films of Sb, Bi and compounds.", "properties": {"work of adhesion": {"bar": "missed, with an error in a change of 0.73 J/m² where at most 0.45 was allowed, and 73% of signs right where 80% were needed", "least_change_taken_as_resolved": "0.8 J/m²"}}, "failed": {"a work of adhesion's change between two substrates": "an error in a change of 0.68 J/m², against a bar of 0.45 and 0.60 for predicting no change"}}, "work_of_adhesion_J_per_m2": 0.6, "work_to_part_J_per_m2": 0.6, "work_to_part_before_sides_relax_J_per_m2": 0.69, "work_to_part_by_PET_MAD_J_per_m2": 0.37, "given_back_as_sides_relax_J_per_m2": {"film": 0.01, "ceramic": 0.08}, "contact_angle_degrees": 133, "metal_surface_energy_J_per_m2": 1.89, "ceramic_surface_energy_mean_of_both_faces_J_per_m2": 0.91, "first_layer_above_highest_ceramic_atom_angstrom": 2.18, "first_layer_to_nearest_ceramic_atom": {"Pd–F": {"least_angstrom": 2.35, "mean_angstrom": 2.93, "film_atoms": 12, "film_atoms_near_the_least": 4, "near_means_within_angstrom": 0.35}, "Pd–Mg": {"least_angstrom": 3.34, "mean_angstrom": 3.57, "film_atoms": 12, "film_atoms_near_the_least": 11, "near_means_within_angstrom": 0.35}}, "in_the_top_angstrom_of_a_cell_of_the_bare_face": "1 F", "area_angstrom2": 79.1, "film_principal_strains": [0.0189, -0.0131], "angle_as_laid_between_film_shortest_in_plane_bond_and_face_shortest_repeat_degrees": 23.2, "k_mesh": [4, 3, 1], "electron_barrier_with_HSE06_edges_eV": 3.56, "ceramic_HSE06_gap_on_its_mesh_eV": 9.54, "barrier_range_over_the_middle_atoms_eV": 1.17, "barrier_definition": "The bulk's HSE06 conduction edge, lined up on the electrostatic potential at the slab's middle atoms, less the slab's r²SCAN+rVV10 Fermi level. The range is the span of those atoms' line-ups. That span is between single sites of a thin, relaxed slab, and isn't the mean's error. In 173 test designs the innermost atoms alone moved the mean by at most about 0.25 eV.", "bulk_HSE06_and_r2SCAN_edges_seconds_on_16_CPUs": 7, "structure_relaxed_by_PET_MAD": {"cell_angstrom": [[-6.511, 3.038, 0.0], [-6.511, -9.115, 0.0], [0.0, 0.0, 28.946]], "elements": ["F", "F", "F", "F", "Mg", "Mg", "Mg", "Mg", "Mg", "Mg", "Mg", "Mg", "F", "F", "F", "F", "F", "F", "F", "F", "F", "F", "F", "F", "F", "F", "F", "F", "Mg", "Mg", "Mg", "Mg", "Mg", "Mg", "Mg", "Mg", "F", "F", "F", "F", "F", "F", "F", "F", "F", "F", "F", "F", "F", "F", "F", "F", "Mg", "Mg", "Mg", "Mg", "Mg", "Mg", "Mg", "Mg", "F", "F", "F", "F", "F", "F", "F", "F", "F", "F", "F", "F", "Pd", "Pd", "Pd", "Pd", "Pd", "Pd", "Pd", "Pd", "Pd", "Pd", "Pd", "Pd", "Pd", "Pd", "Pd", "Pd", "Pd", "Pd", "Pd", "Pd", "Pd", "Pd", "Pd", "Pd", "Pd", "Pd", "Pd", "Pd", "Pd", "Pd", "Pd", "Pd", "Pd", "Pd", "Pd", "Pd", "Pd", "Pd", "Pd", "Pd", "Pd", "Pd", "Pd", "Pd", "Pd", "Pd", "Pd", "Pd"], "positions_angstrom": [[-9.766, -6.081, 5.5], [-9.766, -3.042, 5.5], [-3.255, -0.004, 5.5], [-3.255, -3.042, 5.5], [-9.764, -4.561, 6.635], [-9.764, -1.523, 6.635], [-3.253, 1.515, 6.635], [-3.253, -1.523, 6.635], [-6.509, -6.079, 6.85], [-6.509, -3.041, 6.85], [-6.509, 3.035, 6.85], [-6.509, -0.003, 6.85], [-11.793, -4.56, 6.673], [-5.281, -4.56, 6.673], [-5.281, 1.516, 6.673], [-5.281, -1.522, 6.673], [-7.736, -4.56, 6.669], [-7.736, -1.522, 6.669], [-7.736, -7.598, 6.669], [-1.224, -1.522, 6.669], [-9.764, -6.079, 8.052], [-9.764, -3.04, 8.052], [-3.253, -0.002, 8.052], [-3.253, -3.04, 8.052], [-6.511, -6.077, 8.766], [-6.511, -3.039, 8.766], [-6.511, 3.038, 8.766], [-6.511, -0.0, 8.766], [-6.511, -4.557, 10.04], [-6.511, -1.519, 10.04], [-6.511, -7.596, 10.04], [-6.511, 1.519, 10.04], [-9.767, -6.076, 10.04], [-9.767, -3.038, 10.04], [-3.256, -0.0, 10.04], [-3.256, -3.038, 10.04], [-8.483, -4.557, 10.04], [-8.483, -1.519, 10.04], [-8.483, -7.596, 10.04], [-1.971, -1.519, 10.04], [-11.052, -4.557, 10.04], [-4.54, -4.557, 10.04], [-4.54, 1.519, 10.04], [-4.54, -1.519, 10.04], [-6.507, -6.077, 11.355], [-6.51, -3.04, 11.354], [-6.51, 3.037, 11.35], [-6.513, -0.001, 11.356], [-9.764, -6.079, 12.011], [-9.762, -3.036, 12.021], [-3.251, -0.001, 12.012], [-3.254, -3.044, 12.02], [-9.756, -4.566, 13.33], [-9.76, -1.52, 13.356], [-3.248, 1.516, 13.324], [-3.253, -1.515, 13.328], [-6.5, -6.079, 13.319], [-6.504, -3.04, 13.312], [-6.502, 3.036, 13.306], [-6.508, 0.0, 13.32], [-11.758, -4.566, 13.411], [-5.249, -4.558, 13.426], [-5.252, 1.52, 13.403], [-5.254, -1.52, 13.408], [-7.754, -4.56, 13.409], [-7.759, -1.522, 13.42], [-7.755, -7.601, 13.4], [-1.249, -1.512, 13.408], [-9.73, -6.095, 14.524], [-9.761, -3.061, 14.536], [-3.272, 0.009, 14.525], [-3.242, -3.018, 14.535], [-11.602, -6.184, 16.678], [-15.362, -3.387, 16.715], [-12.669, -3.651, 16.639], [-13.197, -8.463, 16.626], [-17.016, -5.691, 16.729], [-14.269, -5.928, 16.68], [-14.793, -10.752, 16.728], [-18.635, -7.963, 16.664], [-15.897, -8.247, 16.757], [-16.469, -13.019, 16.758], [-20.244, -10.232, 16.657], [-17.571, -10.504, 16.745], [-12.875, -5.226, 18.946], [-10.168, -5.475, 18.968], [-13.962, -2.696, 18.943], [-14.497, -7.503, 18.954], [-11.784, -7.76, 18.944], [-15.58, -4.969, 18.97], [-16.128, -9.795, 18.993], [-13.406, -10.023, 18.95], [-17.212, -7.257, 18.976], [-17.774, -12.064, 18.979], [-15.037, -12.317, 18.978], [-18.851, -9.522, 18.959], [-14.165, -4.261, 21.199], [-11.452, -4.514, 21.199], [-8.739, -4.767, 21.199], [-15.793, -6.54, 21.199], [-13.08, -6.793, 21.199], [-10.366, -7.046, 21.199], [-17.42, -8.818, 21.199], [-14.707, -9.071, 21.199], [-11.994, -9.325, 21.199], [-19.048, -11.097, 21.199], [-16.335, -11.35, 21.199], [-13.622, -11.603, 21.199], [-11.633, -6.118, 23.446], [-15.431, -3.333, 23.446], [-12.718, -3.586, 23.446], [-13.26, -8.396, 23.446], [-17.059, -5.611, 23.446], [-14.346, -5.864, 23.446], [-14.888, -10.675, 23.446], [-18.687, -7.89, 23.446], [-15.974, -8.143, 23.446], [-16.516, -12.954, 23.446], [-20.314, -10.168, 23.446], [-17.601, -10.422, 23.446]]}, "structure_relaxed_by_DFT": {"cell_angstrom": [[-6.511, 3.038, 0.0], [-6.511, -9.115, 0.0], [0.0, 0.0, 28.946]], "elements": ["F", "F", "F", "F", "Mg", "Mg", "Mg", "Mg", "Mg", "Mg", "Mg", "Mg", "F", "F", "F", "F", "F", "F", "F", "F", "F", "F", "F", "F", "F", "F", "F", "F", "Mg", "Mg", "Mg", "Mg", "Mg", "Mg", "Mg", "Mg", "F", "F", "F", "F", "F", "F", "F", "F", "F", "F", "F", "F", "F", "F", "F", "F", "Mg", "Mg", "Mg", "Mg", "Mg", "Mg", "Mg", "Mg", "F", "F", "F", "F", "F", "F", "F", "F", "F", "F", "F", "F", "Pd", "Pd", "Pd", "Pd", "Pd", "Pd", "Pd", "Pd", "Pd", "Pd", "Pd", "Pd", "Pd", "Pd", "Pd", "Pd", "Pd", "Pd", "Pd", "Pd", "Pd", "Pd", "Pd", "Pd", "Pd", "Pd", "Pd", "Pd", "Pd", "Pd", "Pd", "Pd", "Pd", "Pd", "Pd", "Pd", "Pd", "Pd", "Pd", "Pd", "Pd", "Pd", "Pd", "Pd", "Pd", "Pd", "Pd", "Pd"], "positions_angstrom": [[-9.766, -6.081, 5.5], [-9.766, -3.042, 5.5], [-3.255, -0.004, 5.5], [-3.255, -3.042, 5.5], [-9.764, -4.561, 6.635], [-9.764, -1.523, 6.635], [-3.253, 1.515, 6.635], [-3.253, -1.523, 6.635], [-6.509, -6.079, 6.85], [-6.509, -3.041, 6.85], [-6.509, 3.035, 6.85], [-6.509, -0.003, 6.85], [-11.793, -4.56, 6.673], [-5.281, -4.56, 6.673], [-5.281, 1.516, 6.673], [-5.281, -1.522, 6.673], [-7.736, -4.56, 6.669], [-7.736, -1.522, 6.669], [-7.736, -7.598, 6.669], [-1.224, -1.522, 6.669], [-9.764, -6.079, 8.052], [-9.764, -3.04, 8.052], [-3.253, -0.002, 8.052], [-3.253, -3.04, 8.052], [-6.511, -6.077, 8.766], [-6.511, -3.039, 8.766], [-6.511, 3.038, 8.766], [-6.511, -0.0, 8.766], [-6.511, -4.557, 10.04], [-6.511, -1.519, 10.04], [-6.511, -7.596, 10.04], [-6.511, 1.519, 10.04], [-9.767, -6.076, 10.04], [-9.767, -3.038, 10.04], [-3.256, 0.0, 10.04], [-3.256, -3.038, 10.04], [-8.483, -4.557, 10.04], [-8.483, -1.519, 10.04], [-8.483, -7.596, 10.04], [-1.971, -1.519, 10.04], [-11.052, -4.557, 10.04], [-4.54, -4.557, 10.04], [-4.54, 1.519, 10.04], [-4.54, -1.519, 10.04], [-6.506, -6.077, 11.346], [-6.51, -3.039, 11.34], [-6.51, 3.038, 11.336], [-6.513, -0.001, 11.347], [-9.767, -6.078, 11.99], [-9.763, -3.037, 11.998], [-3.254, -0.002, 11.99], [-3.258, -3.044, 11.997], [-9.758, -4.566, 13.316], [-9.764, -1.522, 13.34], [-3.253, 1.517, 13.309], [-3.26, -1.517, 13.315], [-6.502, -6.083, 13.334], [-6.51, -3.041, 13.317], [-6.51, 3.035, 13.312], [-6.515, 0.003, 13.337], [-11.76, -4.57, 13.357], [-5.251, -4.556, 13.376], [-5.255, 1.524, 13.352], [-5.261, -1.522, 13.356], [-7.757, -4.562, 13.353], [-7.766, -1.524, 13.375], [-7.762, -7.603, 13.351], [-1.259, -1.512, 13.353], [-9.727, -6.091, 14.497], [-9.766, -3.06, 14.506], [-3.287, 0.007, 14.495], [-3.246, -3.022, 14.505], [-11.592, -6.202, 16.673], [-15.353, -3.401, 16.702], [-12.66, -3.661, 16.627], [-13.193, -8.478, 16.615], [-17.012, -5.706, 16.711], [-14.262, -5.937, 16.67], [-14.798, -10.751, 16.714], [-18.631, -7.979, 16.66], [-15.891, -8.245, 16.73], [-16.463, -13.031, 16.734], [-20.24, -10.237, 16.65], [-17.562, -10.512, 16.725], [-12.873, -5.224, 18.922], [-10.167, -5.471, 18.938], [-13.962, -2.694, 18.919], [-14.497, -7.504, 18.925], [-11.784, -7.76, 18.92], [-15.58, -4.967, 18.938], [-16.13, -9.791, 18.96], [-13.408, -10.022, 18.928], [-17.213, -7.254, 18.946], [-17.772, -12.062, 18.95], [-15.04, -12.315, 18.948], [-18.85, -9.52, 18.937], [-14.17, -4.257, 21.161], [-11.457, -4.51, 21.161], [-8.744, -4.763, 21.161], [-15.798, -6.535, 21.161], [-13.085, -6.788, 21.161], [-10.372, -7.042, 21.161], [-17.426, -8.814, 21.161], [-14.713, -9.067, 21.161], [-12.0, -9.32, 21.161], [-19.054, -11.093, 21.161], [-16.341, -11.346, 21.161], [-13.628, -11.599, 21.161], [-11.638, -6.113, 23.408], [-15.436, -3.328, 23.408], [-12.723, -3.582, 23.408], [-13.266, -8.392, 23.408], [-17.064, -5.607, 23.408], [-14.351, -5.86, 23.408], [-14.894, -10.671, 23.408], [-18.692, -7.886, 23.408], [-15.979, -8.139, 23.408], [-16.521, -12.949, 23.408], [-20.32, -10.164, 23.408], [-17.607, -10.418, 23.408]]}, "run_times": ["search of a film's placings with PET-MAD (120 atoms): 50 s on 16 vCPUs (AMD EPYC).", "r²SCAN+rVV10 relaxation of a slab, 5 runs (48 to 120 atoms): 53 to 286 s each on 16 vCPUs (AMD EPYC).", "r²SCAN+rVV10 levels of a slab (120 atoms): 154 s on 16 vCPUs (AMD EPYC)."]}